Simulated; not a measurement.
{"material": "amorphous SiO₂/largely crystalline HfO₂ with an oxide layer of 75% Sr and 25% Ti", "family": "dipole layers between amorphous silica and largely crystalline hafnia", "design": {"dopant": "Ti", "codopant": "Sr", "share": 75}, "added_cations_1e14_per_cm2": {"Sr": 5.44, "Ti": 1.81}, "method": "Learned potentials made this structure. NEP89 quenched the two films, and PET-MAD relaxed them, and then, with every mass set to 25 u, melted the middle of the stack at 5000 K, held it at 3200 K for 4.5 ps, cooled it to 1400 K in 9 ps and then to 100 K, and relaxed it. r²SCAN at 500 eV (PAW, Γ point, dipole correction) then relaxed it for up to 12 steps, towards 0.12 eV/Å. Atoms tagged 0 stayed where the potentials put them, and those tagged 2 moved as one body. The undoped stacks' and crystalline oxides' values were calculated beforehand in the DFT code, with the same PAW files. A threshold shift is the vacuum step of a blank, which is the same stack with a layer of HfO₂, less this stack's.", "check_against_measurements": "This method missed its check: for six elements, differences between mean shifts were 0.32 V off, where 0.25 was allowed and predicting no change gives 0.44. That supports a large change's direction, and not its size. The other quantities are unchecked. Measured with Sr alone, in other stacks: the most negative of five caps of unknown dose (Kirsch et al., Applied Physics Letters, 2008), whose shifts were 0.25 to 0.6 V in size (Sivasubramani et al., VLSI Symposium 2007). Measured with Ti alone, in other stacks: about +0.25 V for 1 nm of its oxide (Maeng et al., Applied Physics Letters 96, 082905, 2010).", "limits": "There is no silicon channel, gate metal or fixed charge, and the layer was put at the interface by hand. The potentials have no explicit long-range electrostatics. PET-MAD's energies favour large dipoles more than r²SCAN's do, so it probably exaggerates differences between layers. The slab's free faces can set its gap. The melt's height is fixed by an assumed volume for each oxide, which the added thickness mostly repeats.", "note": "This is one small glass. Its step scatters from glass to glass by 0.6 to 1.2 V, depending on the layer, so only the mean of many is a prediction. A state's shares are as the DFT code divides it among the atoms, and another division would give other shares.", "zero_of_the_shifts": "The blank only adds HfO₂ to HfO₂, which should shift nothing, yet its vacuum step lies 0.26 ± 0.05 V from that of the stack with no layer, for an unknown cause. So the zero of these shifts is unsure by about that much, and those from the blank were mostly more negative than the measured ones.", "threshold_shift_of_all_cells_V": {"mean": -0.927, "standard_error": 0.08, "cells": 128, "mean_from_the_stack_with_no_layer": -0.662}, "r2SCAN": {"vacuum_step_hafnia_less_silica_eV": -1.109, "slab_gap_eV": 3.288, "highest_filled_state_shares": {"O": 0.94, "Si": 0.02, "Hf": 0.01, "Ti": 0.0, "Sr": 0.03}, "lowest_empty_state_shares": {"O": 0.19, "Si": 0.0, "Hf": 0.04, "Ti": 0.76, "Sr": 0.01}, "threshold_shift_V": -0.752, "largest_force_left_eV_per_angstrom": 0.124, "dopants": {"Sr": {"effective_coordination_number": 5.27, "oxygen_bond_angstrom": 2.52, "share_of_its_oxygens_on_Si": 0.45, "share_of_its_oxygens_on_Hf": 0.59}, "Ti": {"effective_coordination_number": 4.54, "oxygen_bond_angstrom": 1.888, "share_of_its_oxygens_on_Si": 0.3, "share_of_its_oxygens_on_Hf": 0.7}}, "Si_O_Si_bridges": 43, "oxygens_on_one_Si": 10, "O_O_bonds": 0}, "structure_from_the_learned_potentials": {"cell_angstrom": [10.5, 10.5, 29.0], "elements": "O O O O Si O Si O O O O O Si O O Si Si Si O Si Si O O O Si O Si O O Si O O O Si O O O O O Si Si O O Si O O O O O Si Si O O O O O O Si Si O Si O O O Si Si O O Si O O Si O Hf Hf O O O O O O O O O O O O Hf O O Hf Hf O O O Hf Hf O O Hf O Hf Hf O Hf Hf Hf Hf O O Hf O Hf O O O O O O O O O O Hf O O O O Hf Hf Hf Hf O O O O Hf O Hf O O Hf O O O O Ti O Sr O O O Sr O O Sr O O Sr Sr Ti Sr", "tags": "010011110010000101000110111100010010000011101100100010111111000110101101212112222211122112221222111211121121112222121111211121222112122222212111111111111111111111", "positions_angstrom": [[7.958, 3.794, 7.745], [6.073, 8.51, 10.142], [5.118, 6.359, 5.445], [9.864, 5.05, 6.194], [2.919, 9.673, 9.71], [0.949, 2.862, 9.942], [3.56, 5.024, 10.473], [5.974, 1.752, 11.689], [9.252, 0.925, 7.897], [0.346, 1.408, 5.764], [5.432, 5.757, 14.249], [6.62, 9.999, 7.759], [1.799, 3.466, 8.708], [5.679, 4.941, 7.534], [5.818, 0.955, 5.586], [0.524, 5.985, 11.507], [1.825, 1.175, 6.441], [7.49, 1.011, 11.643], [1.164, 7.209, 6.652], [4.845, 2.131, 6.137], [5.746, 4.946, 5.901], [6.286, 3.631, 9.83], [6.658, 4.205, 12.357], [1.703, 10.051, 6.447], [0.992, 1.414, 10.75], [0.576, 6.396, 13.039], [6.181, 6.944, 10.497], [6.38, 6.885, 12.097], [5.318, 7.782, 7.775], [0.31, 5.913, 7.226], [3.46, 8.271, 6.1], [4.234, 3.954, 11.561], [8.858, 8.914, 8.926], [5.643, 9.071, 8.708], [2.878, 6.088, 15.152], [2.117, 8.838, 8.525], [7.311, 4.863, 5.436], [4.976, 3.59, 5.385], [1.847, 2.175, 7.729], [2.095, 8.552, 6.927], [9.076, 7.358, 9.434], [3.788, 10.326, 13.296], [7.704, 0.552, 10.08], [9.296, 1.217, 6.267], [2.107, 5.632, 11.0], [3.246, 4.056, 9.211], [4.357, 10.012, 9.026], [9.771, 6.56, 8.251], [7.655, 6.597, 9.817], [6.4, 3.652, 8.218], [5.002, 7.804, 6.175], [8.697, 2.614, 5.691], [10.165, 7.196, 10.696], [8.28, 0.032, 5.718], [10.249, 0.375, 10.291], [1.076, 1.717, 12.301], [3.114, 8.784, 11.053], [9.018, 0.06, 9.26], [5.728, 3.299, 11.318], [3.943, 7.728, 13.318], [6.719, 10.214, 6.122], [3.318, 1.574, 5.863], [5.481, 2.404, 7.647], [1.541, 9.081, 13.178], [3.07, 9.014, 12.701], [8.514, 4.124, 6.249], [2.263, 0.583, 10.114], [6.064, 8.851, 5.497], [6.596, 5.678, 13.146], [4.79, 6.099, 10.188], [1.253, 4.799, 7.958], [4.204, 6.822, 14.669], [6.458, 2.439, 21.791], [9.176, 9.572, 19.516], [7.922, 2.437, 23.184], [7.054, 0.294, 16.178], [10.354, 2.404, 17.94], [1.204, 5.94, 21.795], [1.205, 9.444, 21.791], [1.207, 2.443, 21.801], [9.18, 9.453, 21.594], [3.969, 7.693, 23.55], [7.714, 6.361, 18.094], [2.446, 5.195, 18.497], [10.072, 8.483, 15.327], [6.775, 4.185, 23.613], [3.932, 9.454, 21.595], [1.291, 0.824, 18.16], [7.874, 0.712, 19.656], [3.967, 4.191, 23.561], [5.345, 7.688, 22.085], [7.927, 5.936, 23.183], [0.625, 3.916, 16.196], [1.53, 7.692, 23.603], [9.183, 2.44, 21.602], [5.339, 0.69, 22.083], [6.672, 4.244, 17.878], [4.782, 7.82, 15.819], [5.226, 9.52, 17.881], [0.089, 0.693, 22.086], [5.204, 0.721, 19.917], [6.277, 7.758, 17.323], [4.006, 9.355, 19.464], [6.78, 7.688, 23.609], [4.0, 6.074, 19.358], [6.531, 0.701, 18.067], [7.927, 9.441, 23.18], [3.975, 2.348, 19.433], [10.427, 0.735, 19.974], [10.268, 9.807, 17.84], [2.677, 5.94, 23.18], [6.454, 9.439, 21.795], [2.676, 2.441, 23.189], [9.215, 4.192, 23.557], [5.369, 2.481, 17.94], [1.523, 0.69, 23.613], [2.331, 2.658, 18.312], [2.119, 10.467, 16.662], [2.912, 7.833, 18.845], [7.908, 2.303, 17.727], [9.214, 0.689, 23.559], [9.951, 7.713, 19.943], [5.24, 7.691, 19.974], [8.862, 9.697, 16.29], [6.772, 0.69, 23.609], [10.415, 5.782, 17.838], [3.965, 0.693, 23.557], [1.526, 4.194, 23.615], [0.092, 7.692, 22.082], [9.02, 2.419, 19.489], [9.191, 5.891, 19.391], [0.091, 4.189, 22.089], [7.46, 8.091, 15.77], [9.182, 5.942, 21.598], [9.219, 7.694, 23.551], [3.934, 5.937, 21.597], [2.676, 9.444, 23.179], [3.932, 2.445, 21.603], [5.339, 4.186, 22.088], [5.28, 5.855, 17.789], [6.456, 5.936, 21.798], [9.329, 2.792, 16.118], [7.859, 4.172, 19.504], [9.707, 0.936, 15.548], [8.463, 2.303, 11.93], [7.67, 10.304, 12.67], [8.85, 3.934, 12.626], [7.762, 9.149, 18.143], [1.618, 0.626, 14.361], [4.844, 4.184, 19.924], [10.439, 4.153, 19.867], [9.649, 3.516, 14.146], [9.8, 8.635, 12.878], [7.786, 4.244, 16.241], [8.152, 5.662, 13.527], [5.867, 9.729, 14.271], [2.732, 0.447, 19.485], [10.076, 4.649, 11.462], [1.616, 4.44, 13.976], [9.121, 6.219, 15.702], [1.031, 4.214, 18.047], [1.79, 7.976, 16.629]]}, "structure_after_r2SCAN": {"cell_angstrom": [10.5, 10.5, 29.0], "elements": "O O O O Si O Si O O O O O Si O O Si Si Si O Si Si O O O Si O Si O O Si O O O Si O O O O O Si Si O O Si O O O O O Si Si O O O O O O Si Si O Si O O O Si Si O O Si O O Si O Hf Hf O O O O O O O O O O O O Hf O O Hf Hf O O O Hf Hf O O Hf O Hf Hf O Hf Hf Hf Hf O O Hf O Hf O O O O O O O O O O Hf O O O O Hf Hf Hf Hf O O O O Hf O Hf O O Hf O O O O Ti O Sr O O O Sr O O Sr O O Sr Sr Ti Sr", "tags": "010011110010000101000110111100010010000011101100100010111111000110101101212112222211122112221222111211121121112222121111211121222112122222212111111111111111111111", "positions_angstrom": [[7.958, 3.794, 7.745], [6.107, 8.524, 10.133], [5.118, 6.359, 5.445], [9.864, 5.05, 6.194], [2.928, 9.674, 9.695], [0.971, 2.837, 9.965], [3.638, 5.053, 10.456], [6.141, 1.836, 11.744], [9.252, 0.925, 7.897], [0.346, 1.408, 5.764], [5.717, 5.873, 14.281], [6.62, 9.999, 7.759], [1.799, 3.466, 8.708], [5.679, 4.941, 7.534], [5.818, 0.955, 5.586], [0.638, 6.193, 11.458], [1.825, 1.175, 6.441], [7.681, 1.171, 11.59], [1.164, 7.209, 6.652], [4.845, 2.131, 6.137], [5.746, 4.946, 5.901], [6.296, 3.653, 9.824], [6.741, 4.273, 12.339], [1.703, 10.051, 6.447], [0.997, 1.328, 10.636], [0.721, 6.635, 12.978], [6.27, 6.96, 10.485], [6.535, 6.915, 12.06], [5.318, 7.782, 7.775], [0.31, 5.913, 7.226], [3.46, 8.271, 6.1], [4.29, 3.982, 11.573], [8.858, 8.914, 8.926], [5.643, 9.071, 8.708], [3.247, 6.441, 15.165], [2.117, 8.838, 8.525], [7.311, 4.863, 5.436], [4.976, 3.59, 5.385], [1.847, 2.175, 7.729], [2.095, 8.552, 6.927], [9.132, 7.39, 9.44], [4.236, 10.502, 13.02], [7.735, 0.623, 10.04], [9.296, 1.217, 6.267], [2.241, 5.743, 11.019], [3.243, 4.064, 9.229], [4.357, 10.012, 9.026], [9.771, 6.56, 8.251], [7.728, 6.608, 9.801], [6.4, 3.652, 8.218], [5.002, 7.804, 6.175], [8.697, 2.614, 5.691], [10.297, 7.392, 10.633], [8.28, 0.032, 5.718], [10.287, 0.274, 10.184], [1.03, 1.284, 12.208], [3.052, 8.862, 11.098], [8.999, 0.038, 9.22], [5.816, 3.357, 11.34], [4.353, 7.859, 13.213], [6.719, 10.214, 6.122], [3.318, 1.574, 5.863], [5.481, 2.404, 7.647], [2.091, 9.207, 13.578], [3.438, 9.145, 12.714], [8.514, 4.124, 6.249], [2.292, 0.617, 9.954], [6.064, 8.851, 5.497], [6.804, 5.732, 13.107], [4.882, 6.103, 10.175], [1.253, 4.799, 7.958], [4.609, 7.074, 14.643], [7.072, 2.814, 21.51], [9.77, 9.933, 19.243], [8.537, 2.811, 22.902], [7.586, 0.695, 15.939], [10.937, 2.777, 17.695], [1.819, 6.314, 21.513], [1.82, 9.818, 21.509], [1.822, 2.817, 21.519], [9.795, 9.827, 21.312], [4.583, 8.068, 23.268], [8.254, 6.723, 17.904], [2.98, 5.52, 18.385], [10.453, 8.843, 15.063], [7.389, 4.559, 23.332], [4.546, 9.828, 21.313], [1.876, 1.214, 17.935], [8.472, 1.076, 19.422], [4.582, 4.566, 23.279], [5.959, 8.062, 21.803], [8.542, 6.311, 22.901], [1.181, 4.206, 15.907], [2.144, 8.067, 23.322], [9.798, 2.815, 21.32], [5.953, 1.064, 21.802], [7.245, 4.618, 17.664], [5.247, 8.129, 15.68], [5.782, 9.918, 17.608], [0.703, 1.067, 21.804], [5.789, 1.109, 19.638], [6.8, 8.102, 17.17], [4.558, 9.73, 19.178], [7.395, 8.062, 23.328], [4.56, 6.445, 19.102], [7.102, 1.08, 17.848], [8.542, 9.816, 22.898], [4.562, 2.741, 19.156], [11.031, 1.095, 19.7], [10.83, 10.184, 17.557], [3.292, 6.314, 22.898], [7.069, 9.813, 21.513], [3.29, 2.815, 22.907], [9.829, 4.566, 23.276], [5.939, 2.855, 17.668], [2.138, 1.064, 23.331], [2.925, 3.019, 18.013], [2.736, 10.834, 16.467], [3.489, 8.194, 18.571], [8.48, 2.662, 17.502], [9.829, 1.063, 23.277], [10.567, 8.077, 19.646], [5.837, 8.076, 19.668], [9.352, 10.069, 16.056], [7.386, 1.064, 23.328], [10.961, 6.112, 17.505], [4.58, 1.067, 23.275], [2.141, 4.568, 23.333], [0.707, 8.067, 21.8], [9.605, 2.783, 19.237], [9.795, 6.258, 19.106], [0.706, 4.564, 21.808], [7.893, 8.441, 15.581], [9.796, 6.317, 21.316], [9.834, 8.068, 23.269], [4.549, 6.312, 21.316], [3.29, 9.819, 22.897], [4.546, 2.819, 21.321], [5.954, 4.56, 21.807], [5.821, 6.189, 17.537], [7.07, 6.31, 21.516], [9.879, 3.13, 15.884], [8.476, 4.536, 19.261], [10.265, 1.277, 15.337], [8.658, 2.474, 11.738], [8.018, 10.506, 12.619], [9.108, 4.082, 12.487], [8.311, 9.515, 17.924], [2.234, 1.002, 14.23], [5.483, 4.555, 19.647], [11.052, 4.528, 19.587], [10.121, 3.712, 13.868], [10.406, 9.334, 12.629], [8.364, 4.61, 16.034], [8.374, 5.686, 13.398], [6.265, 10.003, 14.229], [3.309, 0.837, 19.258], [10.212, 4.874, 11.265], [2.146, 4.898, 13.835], [9.604, 6.6, 15.298], [1.59, 4.571, 17.79], [2.163, 8.414, 16.35]]}, "run_times": ["melt and quench of 2 cells with the learned potential PET-MAD, 64 runs (162 atoms): 2,042 to 5,028 s each on 4 vCPUs (AMD EPYC, Intel Xeon).", "r²SCAN relaxation, 128 runs (162 atoms): 118 to 1,230 s each on 16 vCPUs (AMD EPYC, Intel Xeon).", "HSE06 single point, 4 runs (162 atoms): 370 to 527 s each on 16 vCPUs (AMD EPYC)."]}